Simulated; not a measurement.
{"property": "binding energies and charge levels of a defect pair", "host": "wurtzite GaN", "formula": "GaN", "space_group": "P6_3mc", "defect": "Fe on a site of Ga next to Si on a site of Ga", "symbol": "Fe_Ga–Si_Ga", "method": "The defects' values and the gaps are calculated by DFT, and not measured. The main ones are the hybrid HSE06's, with r²SCAN's beside them where those were obtained. The program is the DFT code, a plane-wave PAW code, at 420 eV, with one mean-value k-point in each supercell. In every functional the cell is held at r²SCAN's lattice, and the host's sites and the distances between them are r²SCAN's. At each charge r²SCAN relaxed many starts in the small cell (sites, bonds made or broken, spins and random moves), and the best of those in the main cell. HSE06 then relaxed the best few at the charges that might be stable, with further starts where a carrier might settle on one atom. Charged cells have Kumagai and Oba's correction (Phys. Rev. B 89, 195205), by our own code, with the static permittivity. Band edges are the perfect crystal's in the same functional, a hybrid's from a coarse mesh plus r²SCAN's change to a fine one, and they aren't shifted to the measured gap. As a check of the size, r²SCAN's lowest structures were relaxed again in the large cell. There is no spin–orbit coupling, dispersion term or vibrational energy. Each run's spin is collinear and fixed. Open shells with no net spin were tried only on dangling bonds in a covalent crystal, or where some moments had turned over by themselves. Holes on separate anions were mostly tried only with parallel spins, so their net spin is undecided.", "known_error": "Against 60 measured levels of pairs, most of them in Si and none a deep one in an oxide, this method's HSE06 missed by 0.09 eV on average and by at most 0.42, so close levels or spins may be in the wrong order, and 14 of the 60 came out metastable or at or beyond a band's edge. Against 18 measured binding energies HSE06 missed by 0.21 eV on average and by at most 0.74, nearly always binding too strongly. Other functionals' values weren't checked against measurements. Levels in wide-gap oxides and nitrides are probably less sure, since they move with the share of exact exchange. The large cell moved about 95% of r²SCAN's levels and bindings by 0.09 eV or less, though it tends to move a layered host's further. Searching 61 defects again, with three times the random moves, found a lower state in HSE06 for 5 of them, by 0.2 to 0.5 eV, and at 7 of 183 stable charges.", "definitions": "The two parts are nearest neighbours of their kinds of site, and an interstitial lies beside its partner or on an atom beside it. A binding energy is the separate parts' energy less the pair's, so it's positive where they attract. At a fixed charge the parts share it in the cheapest way that their counted states allow, which may leave a hole (h⁺) or an electron (e⁻) to the crystal. At a given Fermi level each has its own stable charge, and electrons come and go at that level. A neutral defect is the lowest of its neutral state and its charged ones with their carriers given to the crystal, at the band's edge or self-trapped. Each charge has the lowest sites, shape and spin that were found for it, so a level may join states on unlike sites. Levels are thermodynamic. Stable charges, structures and unlabelled values are HSE06's. A level at or just beyond an edge is of a localised state, and may lie inside the real gap, above all where HSE06's is too narrow. Another functional's values are for the same charges, from its own valence band, and may lie outside its own gap. They're left out where no such state was obtained in it, or its lowest isn't counted. A state isn't counted if a carrier has over 30% of its weight spread on the far half of the atoms, so shallow, hydrogen-like levels are missing, and such a donor or acceptor shows as charged across the gap. Nor is one in which the host breaks down at an extreme charge, by joining its anions with more holes than the parts bring or by further atoms leaving their sites, though most that have a milder charge's shape do count, as do most pairs with v_O at +2. Such states weren't searched in full. A state's energy is its cell's less the perfect cell's, with its electrons exchanged at the valence band's top and no reservoir for its atoms. Its nearest atoms are in Å from its middle. An atom's moment is the spin in its share of the cell, which can be a neighbour's dangling bond's. A small v is a vacancy.", "notes_with_values_in_HSE06_unless_they_name_another_method": [], "band_gap_eV": {"HSE06": 3.2, "r2SCAN": 2.35}, "binding_energies": {"at_fixed_charge": [{"reaction": "Fe_Ga(0) + Si_Ga(+1) → Fe_Ga–Si_Ga(+1)", "binding_eV": {"HSE06": 0.03, "r2SCAN": 0.04, "r2SCAN_in_the_large_cell": 0.03}}, {"reaction": "Fe_Ga(-1) + Si_Ga(+1) → Fe_Ga–Si_Ga(0)", "binding_eV": {"HSE06": 0.6, "r2SCAN": 0.6, "r2SCAN_in_the_large_cell": 0.58}}], "by_fermi_level_in_HSE06": [{"fermi_level": "the valence band's top", "reaction": "Fe_Ga(0) + Si_Ga(+1) → Fe_Ga–Si_Ga(+1)", "binding_eV": {"HSE06": 0.03}}, {"fermi_level": "mid-gap", "reaction": "Fe_Ga(0) + Si_Ga(+1) → Fe_Ga–Si_Ga(+1)", "binding_eV": {"HSE06": 0.03}}, {"fermi_level": "the conduction band's bottom", "reaction": "Fe_Ga(-1) + Si_Ga(+1) → Fe_Ga–Si_Ga(0)", "binding_eV": {"HSE06": 0.6}}], "between_neutral_defects_in_HSE06": {"binding_eV": {"HSE06": 1.05}, "with_their_carriers_in_the_crystal": ["Si_Ga(+1)"]}}, "stable_charges_in_HSE06": [1, 0], "charge_transition_levels": [{"transition": "(+1/0)", "above_valence_band_eV": {"HSE06": 2.18, "r2SCAN": 1.95, "r2SCAN_in_the_large_cell": 1.96}, "below_conduction_band_in_HSE06_eV": 1.01}], "parts_alone": {"Fe_Ga": {"stable_charges_in_HSE06": [0, -1], "charge_transition_levels": [{"transition": "(0/-1)", "above_valence_band_eV": {"HSE06": 2.75, "r2SCAN": 2.51, "r2SCAN_in_the_large_cell": 2.51}, "below_conduction_band_in_HSE06_eV": 0.45}]}, "Si_Ga": {"stable_charges_in_HSE06": [1], "charge_transition_levels": []}}, "states": [{"method": "HSE06", "charge": 3, "stable_for_fermi_levels_eV": null, "net_spin_μB": 3, "structure": "One Fe lies on a 4-fold site of Ga, with 4 N at 1.84 to 1.96 Å. One Si lies on a 4-fold site of Ga, with 4 N at 1.78 to 1.79 Å. Those two atoms are 3.18 Å apart. Its largest moments, in μB, are 3.33 on Fe, -0.12 on N and 0.11 on N.", "energy_eV": {"HSE06": 2450.563}, "of_which_Kumagai_Oba_correction_eV": 1.37}, {"method": "HSE06", "charge": 2, "stable_for_fermi_levels_eV": null, "net_spin_μB": 4, "structure": "One Si lies on a 4-fold site of Ga, with 4 N at 1.77 to 1.79 Å. One Fe lies on a 4-fold site of Ga, with 4 N at 1.90 to 2.01 Å. Those two atoms are 3.18 Å apart. Its largest moments, in μB, are 3.85 on Fe, 0.14 on N and 0.13 on N.", "energy_eV": {"HSE06": 2449.677}, "of_which_Kumagai_Oba_correction_eV": 0.594}, {"method": "HSE06", "charge": 1, "stable_for_fermi_levels_eV": [0.0, 2.18], "net_spin_μB": 5, "structure": "One Fe lies on a 4-fold site of Ga, with 4 N at 1.95 to 2.03 Å. One Si lies on a 4-fold site of Ga, with 4 N at 1.77 to 1.79 Å. Those two atoms are 3.18 Å apart. Its largest moments, in μB, are 4.14 on Fe, 0.18 on N, 0.17 on N, 0.17 on N and 0.13 on N.", "energy_eV": {"HSE06": 2449.275}, "of_which_Kumagai_Oba_correction_eV": 0.156, "nearest_atoms": ["Fe 0.80 1.37 0.00", "Si -0.80 -1.37 0.00", "N -0.82 0.29 -0.59", "N -2.25 -2.22 -0.58", "N 0.66 -2.21 -0.58", "N -0.79 -1.37 1.79", "N 2.40 0.47 -0.64", "N 0.79 3.23 -0.64", "N 0.80 1.39 1.96"]}, {"method": "HSE06", "charge": 0, "stable_for_fermi_levels_eV": [2.18, 3.2], "net_spin_μB": 4, "structure": "One Fe lies on a 4-fold site of Ga, with 4 N at 2.02 to 2.11 Å. One Si lies on a 4-fold site of Ga, with 4 N at 1.74 to 1.80 Å. Those two atoms are 3.20 Å apart. Its largest moments, in μB, are 3.63 on Fe.", "energy_eV": {"HSE06": 2451.459}, "of_which_Kumagai_Oba_correction_eV": 0, "nearest_atoms": ["Fe 0.81 1.38 -0.01", "Si -0.81 -1.38 0.01", "N -0.87 0.25 -0.60", "N 0.66 -2.22 -0.57", "N -2.26 -2.25 -0.57", "N -0.80 -1.38 1.80", "N 2.46 0.42 -0.66", "N 0.80 3.30 -0.64", "N 0.79 1.39 2.05"]}], "search": {"charges_tried": [-1, 0, 1, 2, 3, 4, 5], "r2SCAN_relaxations_in_the_small_cell": 360, "r2SCAN_relaxations_in_the_main_cell": 19, "HSE06_relaxations": 6}, "host_crystal": {"lattice": "relaxed in r²SCAN", "primitive_cell_Å": ["3.1830 0.0000 0.0000", "-1.5915 2.7566 0.0000", "0.0000 0.0000 5.1833"], "atoms_Å": ["Ga 0.0000 1.8377 0.0001", "Ga 1.5915 0.9189 2.5917", "N 0.0000 1.8377 1.9530", "N 1.5915 0.9189 4.5447"], "static_permittivity_in_r2SCAN_xx_yy_zz": [9.6, 9.6, 10.6], "supercells": {"small": {"atoms": 72, "nearest_image_Å": 9.9}, "main": {"atoms": 156, "nearest_image_Å": 12.6, "matrix": [[3, -1, 1], [-2, -3, 2], [1, -2, -2]], "k_point": [0.23, 0.27, 0.25]}, "large": {"atoms": 312, "nearest_image_Å": 16.4}}}, "run_times": ["search of many r²SCAN relaxations, four at a time, in the small cell, 10 runs (72 atoms): 630 to 2,260 s each on 16 vCPUs (AMD EPYC, Intel Xeon).", "r²SCAN relaxation, in the main cell, 24 runs: 49 to 352 s each on 8 vCPUs (AMD EPYC, Intel Xeon).", "HSE06 band edges, in the primitive cell (4 atoms): 11 s on 32 vCPUs (AMD EPYC).", "r²SCAN band edges, in the primitive cell, 2 runs (4 atoms): 6 to 9 s each on 32 vCPUs (AMD EPYC).", "HSE06 relaxation, in the main cell, 7 runs: 6 to 24 s each on one H100.", "r²SCAN relaxation, in the large cell: 58 s on 32 vCPUs (AMD EPYC).", "r²SCAN relaxation, in the large cell, 2 runs: 8 to 10 s each on one H100."]}